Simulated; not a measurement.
{"formula": "NaLiHfBr6", "space_group": "P-31c", "property": "band gap", "method": {"name": "HSE06, without phonons or spin–orbit coupling, but for the values that name the coupling", "program": "dft"}, "notes": ["HSE06's band edges were sought on its k-mesh, at points where the ground state's bands lie at or near their edges, and where its own levels pointed to a narrower gap. So a place that symmetry doesn't fix is usually taken from those bands, and is only rough.", "The change that spin–orbit coupling makes to the gap is from HSE06 made self-consistent with it.", "Coordinates of k are in the reciprocal axes of the conventional cell."], "values": {"band_gap_eV": 4.39, "gap_type": "indirect", "valence_top_at": "near k = (0.16, 0, 0)", "conduction_bottom_at": "M", "least_direct_gap_eV": 4.44, "least_direct_gap_at": "M", "band_gap_with_spin_orbit_eV": 4.2, "least_direct_gap_with_spin_orbit_eV": 4.29}, "structure": {"cell": {"a": 6.779, "c": 12.695}, "sites": [["Na", "2b", 0, 0, 0], ["Li", "2c", "1/3", "2/3", 0.25], ["Hf", "2d", "2/3", "1/3", 0.25], ["Br", "12i", 0.0102, 0.3609, 0.6315]], "relaxed_in": "r²SCAN+rVV10", "starting_structure": "a calculated one from the Alexandria database"}, "ground_state": {"method": "r²SCAN+rVV10", "program": "dft", "energy_above_hull_meV_per_atom": 8, "band_gap_eV": 3.62, "band_gap_with_spin_orbit_eV": 3.44, "magnetic_order": "none"}, "notes_on_the_results": {"on_the_method": {"known_error": "In our tests on ten ionic halides to which it gave 4 to 6 eV, HSE06 was 1.1 to 2.6 eV narrower than the measured band gap."}}, "run_times": {"this_property": ["HSE06 single point with band energies, 2 runs (18 atoms, 12 k-points): 32 s (bands at 2 k-points) and 33 s (bands at 3 k-points) on 16 vCPUs (Intel Xeon).", "HSE06+SOC single point with band energies (18 atoms, 12 k-points, bands at 2 k-points): 2.3 min on 32 vCPUs (Intel Xeon).", "Together these used 92 vCPU-minutes."]}}